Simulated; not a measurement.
{"formula": "TiP2O7", "space_group": "P2_1/c", "property": "spin–orbit splittings at the band edges", "method": {"name": "r²SCAN with spin–orbit coupling", "program": "dft", "known_error": "In our tests on 11 semiconductors with no atom heavier than tellurium, r²SCAN's split-off energies were typically 5% under the measured ones (in Carrier and Wei, arXiv:cond-mat/0403409), while its gaps are usually too narrow, and its spin splittings have had only one test against measurement (Sakano et al., arXiv:1205.3005)."}, "notes": ["The bands, and so the gap, were made self-consistent with spin–orbit coupling, with no atom moved.", "The crystal has an inversion, which with time reversal keeps every level twofold, so no band's spins are split.", "Coordinates of k are in the reciprocal axes of the conventional cell.", "The remaining notes are on the crystal's structure and ground state.", "In a wide-gap oxide of Ti, V, Nb, Ta, Mo or W, the gap in r²SCAN is typically 0 to 15% below the measured edge of absorption, by our tests."], "structure": {"cell": {"a": 7.138, "b": 8.155, "c": 9.382, "beta": 109.55}, "sites": [["Ti", "4e", 0.2198, 0.0088, 0.2558], ["P", "4e", 0.18, 0.6973, 0.45], ["P", "4e", 0.4216, 0.2363, 0.5581], ["O", "4e", 0.0492, 0.5788, 0.334], ["O", "4e", 0.1418, 0.6263, 0.8957], ["O", "4e", 0.1666, 0.6724, 0.6057], ["O", "4e", 0.2916, 0.1834, 0.4012], ["O", "4e", 0.3077, 0.1467, 0.1236], ["O", "4e", 0.4019, 0.6547, 0.4598], ["O", "4e", 0.4875, 0.5911, 0.8418]], "relaxed_in": "r²SCAN", "starting_structure": "a calculated one from the Materials Project"}, "values": {"r²SCAN_gap_without_the_coupling_eV": 3.31, "r²SCAN_gap_with_the_coupling_eV": 3.31, "valence_top_at": "near k = (0.5, 0, −0.17)", "conduction_bottom_at": "Γ", "valence_spin_splitting_meV": 0, "valence_spin_splitting_coefficient_α_eV_Å": 0, "conduction_spin_splitting_meV": 0, "conduction_spin_splitting_coefficient_α_eV_Å": 0}, "ground_state": {"method": "r²SCAN", "program": "dft", "energy_above_hull_meV_per_atom": 10, "magnetic_order": "none"}, "notes_on_the_results": {"notes": ["Without the coupling, neither edge is a threefold level that lies clear of the other bands, so no split-off energy is given.", "The remaining notes are on the crystal's structure and ground state.", "The crystal lies 10 meV per atom above another structure of this formula, one built by analogy with a form of TiAs₂O₇, in space group P2_1/c too but with its atoms arranged differently."]}, "run_times": {"this_property": ["r²SCAN+SOC single point with band energies (40 atoms, 24 k-points, with a search for the band edges over many further k-points): 53 s on 16 vCPUs (Intel Xeon)."]}}